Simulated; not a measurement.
{"property": "capture of carriers at a defect's level", "host": "Hf₀.₅Zr₀.₅O₂ in hafnia's polar orthorhombic form, with Hf and Zr in alternate (001) planes", "formula": "HfZrO4", "space_group": "Pc", "defect": "La on a site of Zr next to Sr on a site of Hf", "symbol": "La_Zr–Sr_Hf", "level": "(-1/-2)", "method": "Every value is calculated by DFT, and not measured, in our plane-wave PAW DFT code. Each is under its method's name: the screened hybrid HSE06; DD-r²SCAN, which is r²SCAN with a share of 1/ε∞ = 0.205 of unscreened exact exchange; the middle-range hybrid HISS; or plain r²SCAN, whose gap is too narrow. The cell has 144 sites, on r²SCAN's lattice, with one mean-value k-point and smooth cutoffs centred on 510 eV (HSE06 and HISS) and 540 eV (DD-r²SCAN and r²SCAN). Each charge's start came from a search of many sites, shapes and spins in r²SCAN and HSE06, on an earlier build. HSE06 relaxed those starts. To find two states that a downhill path joins, one charge's structure is then given the other charge and relaxed. Each method relaxed both states at those spins, and followed each along the line through the minima, with closed shells kept unpolarised. Lower electronic states were searched for at both minima's structures, and not at the other points. The points take a looser SCF tolerance than the default, which moved a test's energy by under 0.2 meV. Where the carrier leaves its orbital on the defect, the difference of the two curves is extended as a straight line. Levels have Kumagai and Oba's correction (Phys. Rev. B 89, 195205), and count from that method's own band edges. The ions beyond the cell are added, as a second vibration that a point charge displaces, to the relaxation energies, Huang–Rhys factors, light, barriers and cross-sections. Cross-sections follow Alkauskas, Yan and Van de Walle (Phys. Rev. B 90, 075202), on each method's anharmonic curves. All take HSE06's electron–phonon coupling with the bands within 26 meV of the edge, uncorrected for the cell's charge, and a point charge's Sommerfeld factor at HSE06's harmonic mean mass. That analysis is by our own code. There is no spin–orbit coupling, dispersion term, vibrational entropy or narrowing of the gap by vibrations.", "lab_check": {"result": "This kind missed most of the marks that were set before it was compared with measurements. Only its levels passed. The figures are HSE06's, mostly for Si, Ge and GaN, and no gate oxide or silicon nitride was checked.", "levels": "Passed in HSE06 and DD-r²SCAN, and missed in the other two. 55 of 57 were found, and missed by 0.13 eV on average (10% of the gap), and by up to 0.67. DD-r²SCAN's missed by 0.13, HISS's by 0.18 and r²SCAN's by 0.28. Differences within a host missed by 0.14 eV, which is 90% of their mean size, though those over 0.2 eV had the right sign in 93% of pairs. The only three in oxides (Ga₂O₃ and ZnO) were all about 0.4 eV too shallow (34 to 71% of their depth). HSE06's gaps of GaN and AlN are 8% too narrow, and the other hybrids' 5 to 16% too wide. Oxides' gaps may be further off.", "relaxation_energies": "Missed. 20 were too large by 0.17 eV on average (53% of the measured mean), as an offset and not a factor, and the other hybrids' were larger still. In GaN about 0.07 eV of that comes from how the measured ones are defined. Changes within a host were good to 28%, and those over 0.1 eV had the right sign in 96% of pairs. Ten phonon energies were 37% too low, largely as they leave out the ions beyond the cell.", "light": "Missed. All 16 energies were too low, by 0.45 eV on average (17%; DD-r²SCAN's missed by 12% and HISS's by 11%) and by up to 1.3 in ZnO, though changes over 0.2 eV within a host all had the right sign. Ten widths in GaN were within 11% on average, but their order was unreliable.", "cross_sections": "Missed badly. 30 of 44 got a value. The 16 that release under three times their relaxation energy were off by a median factor of 10, and by up to 10⁵. The other 14 were off by a median factor of about 6,000, and by up to 10¹⁰ or more, nearly all too low, as were all 7 at attractive centres.", "barriers": "Missed. The cross-sections' own had a value for only 11, which missed by 0.02 eV on average, or as much as their size. Of the 16 classical barriers on the curves, 8 were under 0.1 eV, and the rest were 0.12 to 2.3 eV. So a high barrier or a small cross-section here doesn't show that the real capture is slow."}, "known_error": "A random sample, of 69 levels of 25 defects, was repeated in HSE06 in a cell about twice as large, at one k-point. In gaps over 2 eV the levels moved by 0.3% of the gap on average, the relaxation energies by 1.5% of their mean and the barriers by 5% of theirs. In narrower gaps those were 1.3%, 7% and 27%, the last mostly in a few cases. Cross-sections typically moved under twofold, but at worst by over 10⁵ (in Ge). By the later, fuller set of those repeats, about one in nine distances between the minima, and one in seven Huang–Rhys factors, moved by 10% or more. Searching 26 crossings in all coordinates changed their barriers by about 20% of their mean, and lowered 5 by over 0.1 eV. In a small cell, VASP's HSE06 repeated 172 sums of the two relaxation energies to 0.3% of their mean in the wider gaps, and to 0.5% in the narrower. In one more it ended in another electronic state, and was 55% higher. A barrier that rests on an extended curve is rough. Searching 61 defects again, with three times the random moves, found a lower state at 7 of their 183 stable charges (4%).", "definitions": "Q is the mass-weighted distance along the straight line from the higher charge's minimum (x = 0) to the lower's (x = 1). A charge's relaxation energy is its energy at the other's structure above its own minimum. Its phonon energy is from the cell's curvature along Q about that minimum, and its Huang–Rhys factor counts the phonons in its relaxation. A barrier on the curves is the least classical energy at which the two states meet, with the carrier at its band's edge. Tunnelling or a crossing off the line can make a real activation energy far lower, and a repulsive centre's field adds to it. Marcus's is (released − λ)²/4λ, for the mean relaxation energy λ, where the two are within twofold. A capture is inverted if it releases more than the final charge's relaxation energy. Light's energies are vertical ones, between the level and that band's edge. They're given where they lie in the gap and both charges keep the carrier on the defect, and don't show that it glows. A width is at half height, for a Gaussian. It takes one vibration along the line for all those in the cell, and so is narrower than they would give wherever soft and stiff ones both take part. A cross-section is for direct capture by many phonons alone, into one final structure, and is the coefficient over √(3kT/m), with the density-of-states mass. It leaves out capture through excited or hydrogen-like states, other vibrations, Auger capture and light, so a real one can be far larger. The carrier is taken to be in its band, though many oxides trap holes by themselves. A host's atom between the sites, with an empty site beside it, has sometimes just swung aside by about 1 Å, with its bonds whole. A small v is a vacancy.", "notes_with_values_in_HSE06_unless_they_name_another_method": ["In this host HSE06 traps a hole with no defect, about 0.35 eV from its band's edge. So a defect binds one only by as much as its level is deeper than that.", "Some of these results are doubtful; see the notes after them."], "band_gap_eV": {"HSE06": 5.62, "DD-r²SCAN": 6.33, "HISS": 6.49, "r²SCAN": 4.47}, "level_above_valence_band_eV": {"HSE06": 1.45, "DD-r²SCAN": 1.61, "HISS": 2.0, "r²SCAN": 0.42}, "distance_between_the_minima_u½Å": {"HSE06": 6.84, "DD-r²SCAN": 6.61, "HISS": 6.93, "r²SCAN": 6.66}, "longest_move_of_an_atom_Å": {"HSE06": 0.48, "DD-r²SCAN": 0.46, "HISS": 0.53, "r²SCAN": 0.42}, "part_of_each_relaxation_energy_from_ions_beyond_the_cell_eV": 0.29, "states": [{"charge": -1, "net_spin_μB": 0, "structure_in_HSE06": "One La lies on a 7-fold site of Zr, with 8 O at 2.23 to 3.07 Å. One Sr lies on a 7-fold site of Hf, with 8 O at 2.34 to 2.98 Å. Those two atoms are 3.63 Å apart. Of the host's other atoms, these have drawn together: O–O from 2.54 to 1.45 Å and Hf–O from 3.28 to 2.34 Å.", "relaxation_energy_eV": {"HSE06": 2.19, "DD-r²SCAN": 2.25, "HISS": 2.94, "r²SCAN": 0.99}, "phonon_energy_meV": {"HSE06": 34, "DD-r²SCAN": 35, "HISS": 36, "r²SCAN": 32}, "Huang_Rhys_factor": {"HSE06": 60.0, "DD-r²SCAN": 60.0, "HISS": 77.0, "r²SCAN": 25.0}}, {"charge": -2, "net_spin_μB": 1, "structure_in_HSE06": "One La lies on a 7-fold site of Zr, with 8 O at 2.23 to 3.06 Å. One Sr lies on a 7-fold site of Hf, with 7 O at 2.33 to 2.47 Å. Those two atoms are 3.55 Å apart.", "relaxation_is_a_rough_one_from_an_extended_curve_in": "HSE06, DD-r²SCAN, HISS and r²SCAN", "relaxation_energy_eV": {"HSE06": 4.37, "DD-r²SCAN": 4.38, "HISS": 4.84, "r²SCAN": 3.89}, "phonon_energy_meV": {"HSE06": 24, "DD-r²SCAN": 24, "HISS": 24, "r²SCAN": 21}, "Huang_Rhys_factor": {"HSE06": 170.0, "DD-r²SCAN": 170.0, "HISS": 190.0, "r²SCAN": 170.0}}], "electron_capture": {"reaction": "La_Zr–Sr_Hf(-1) + e⁻ → La_Zr–Sr_Hf(-2)", "centre": "repulsive", "energy_released_eV": {"HSE06": 4.17, "DD-r²SCAN": 4.72, "HISS": 4.49, "r²SCAN": 4.05}, "barrier_rests_on_an_extended_curve_in": "HSE06, DD-r²SCAN, HISS and r²SCAN", "barrier_on_the_curves_eV": {"HSE06": 0.0, "DD-r²SCAN": "0.0 to 0.2, by where the extension begins", "HISS": 0.01, "r²SCAN": "0.0 to 0.4, by where the extension begins"}, "Marcus's_barrier_eV": {"HSE06": 0.06, "DD-r²SCAN": 0.15, "HISS": 0.02}, "no_cross_section": "No usable electron–phonon coupling was obtained."}, "hole_capture": {"reaction": "La_Zr–Sr_Hf(-2) + h⁺ → La_Zr–Sr_Hf(-1)", "centre": "attractive", "energy_released_eV": {"HSE06": 1.45, "DD-r²SCAN": 1.61, "HISS": 2.0, "r²SCAN": 0.42}, "barrier_rests_on_an_extended_curve_in": "r²SCAN", "Marcus's_barrier_eV": {"HSE06": 0.26, "DD-r²SCAN": 0.22, "HISS": 0.23}, "no_cross_section": "No usable electron–phonon coupling was obtained."}, "agreement_between_methods": {"the_level_lies": {"in the gap's lower half": "HSE06, DD-r²SCAN, HISS and r²SCAN"}, "the_lower_barrier_on_the_curves_is": {"the electron's": "HSE06 and HISS"}, "the_electron's_capture_is": {"not inverted": "HSE06 and HISS", "inverted": "DD-r²SCAN and r²SCAN"}, "the_hole's_capture_is": {"not inverted": "HSE06, DD-r²SCAN, HISS and r²SCAN"}, "range_of_λ_among_the_hybrids_as_percent_of_its_mean": 17}, "atoms_in_HSE06": {"orbital_that_takes_the_carrier": "By Löwdin's projections at x = 0.4 and one k-point, which can make like atoms differ, it has 44% on O12 (mostly p) and 41% on O13 (mostly p), and 9% on the half of the atoms that is furthest from the defect.", "bonds_and_near_distances_that_change_most_Å_from_-1_to_-2": ["Hf1–O14 2.336 → 3.100", "O12–O13 1.451 → 2.081", "Hf1–O13 2.603 → 2.214", "O12–Sr1 2.666 → 2.333", "O12–Hf2 2.959 → 3.154", "O13–Zr1 2.371 → 2.183"], "columns": "atom | place at x = 0, in Å from the defect's middle | move to x = 1, in Å | moments at x = 0 and 1, in μB | Bader charges likewise", "nearest_atoms": ["La1 | -0.05 -1.30 1.26 | -0.02 -0.01 0.02 | 0.00 0.00 | 2.19 2.18", "Sr1 | 0.05 1.30 -1.26 | 0.06 -0.12 0.02 | 0.00 0.04 | 1.61 1.60", "O1 | 0.76 -3.23 0.48 | 0.00 0.00 0.01 | 0.00 0.00 | -1.35 -1.36", "O2 | 1.36 -0.16 2.68 | 0.00 -0.01 0.00 | 0.00 0.00 | -1.38 -1.38", "O3 | -1.50 0.09 0.01 | -0.01 -0.01 0.02 | 0.00 0.00 | -1.37 -1.37", "O4 | 2.02 2.26 -2.17 | 0.04 -0.03 0.01 | 0.00 0.00 | -1.37 -1.36", "O5 | 1.63 -0.14 0.00 | 0.03 -0.05 0.03 | 0.00 0.01 | -1.36 -1.36", "O6 | -2.05 -2.39 0.43 | 0.01 -0.02 -0.01 | 0.00 0.00 | -1.34 -1.35", "O7 | -0.77 -2.31 3.34 | 0.00 0.00 0.02 | 0.00 0.00 | -1.37 -1.37", "O8 | 0.78 2.17 0.88 | -0.03 -0.04 0.02 | 0.00 0.00 | -1.34 -1.35", "O9 | -1.49 -0.03 -2.65 | -0.01 -0.01 0.02 | 0.00 0.00 | -1.38 -1.38", "O10 | -1.45 0.17 2.66 | -0.01 0.01 0.01 | 0.00 0.00 | -1.38 -1.38", "O11 | 1.37 -0.37 -2.61 | 0.02 -0.04 -0.01 | 0.00 0.00 | -1.38 -1.39", "O12 | -1.04 3.59 -2.09 | 0.29 -0.38 0.06 | 0.00 0.56 | -0.75 -1.00", "Hf1 | -2.83 3.58 -0.92 | 0.26 0.21 -0.26 | 0.00 0.00 | 2.74 2.76", "O13 | -1.27 4.97 -2.48 | -0.12 0.16 -0.03 | 0.00 0.33 | -0.77 -1.18", "O14 | -4.34 2.29 0.31 | -0.19 -0.19 0.21 | 0.00 0.00 | -1.41 -1.38", "Hf2 | 0.23 6.11 -1.22 | -0.03 0.00 -0.04 | 0.00 0.00 | 2.77 2.77", "Zr1 | -2.84 6.16 -3.79 | 0.03 0.00 -0.01 | 0.00 0.02 | 2.72 2.72"]}, "curves_in_HSE06": {"columns": "x | Q in u½Å | the cell's energy in eV above its own minimum, of La_Zr–Sr_Hf(-1) | of La_Zr–Sr_Hf(-2). Brackets mark a point that the curve leaves out, as one charge's electrons are changing their state there or before it, and a dash one that wasn't obtained.", "points": ["-0.50 | -3.43 | 2.652 | –", "-0.39 | -2.69 | 1.444 | –", "-0.28 | -1.90 | 0.634 | –", "-0.18 | -1.20 | 0.228 | (4.553)", "0.00 | 0.00 | 0.000 | (3.967)", "0.20 | 1.37 | 0.201 | 2.528", "0.40 | 2.74 | 0.657 | 1.336", "0.60 | 4.10 | 1.191 | 0.559", "0.80 | 5.47 | 1.636 | 0.133", "1.00 | 6.84 | 1.907 | 0.000", "1.20 | 8.23 | (2.086) | 0.127", "1.44 | 9.87 | (2.357) | 0.580", "1.70 | 11.65 | – | 1.424", "1.94 | 13.25 | – | 2.703"]}, "host_crystal": {"primitive_cell_Å": ["0.0000 5.0511 0.0000", "-0.0077 0.0000 5.0781", "5.2654 0.0000 -0.0080"], "supercell_matrix": [[-2, 1, -1], [1, -2, -1], [-1, -2, 1]], "nearest_image_Å": 12.5, "means_over_directions_in_r²SCAN": {"optical_permittivity": 4.88, "static_permittivity": 23.6, "mean_longitudinal_optical_phonon_meV": 83}, "masses_of_one_band_and_valley_in_HSE06": {"electron": {"density_of_states": 1.8, "harmonic_mean": 1.8}, "hole": {"density_of_states": 2.5, "harmonic_mean": 1.7}}}, "notes_on_the_results": {"notes_with_values_in_HSE06_unless_they_name_another_method": ["This La_Zr–Sr_Hf(-1) lies 0.40 eV above the lowest that was found at that charge, and so is metastable. The level between the two charges' lowest states is at 1.84 eV from the valence band's edge.", "At the other charge's structure La_Zr–Sr_Hf(-1) has a lower electronic state than the one whose values are given: by 0.66 eV in HSE06 (net spin 0 μB), 0.80 eV in DD-r²SCAN (net spin 2 μB), 0.98 eV in HISS (net spin 2 μB) and 0.40 eV in r²SCAN (net spin 2 μB).", "La_Zr–Sr_Hf(-2) is never the lowest charge (a negative U), by at least 0.39 eV: -1 and -3 are equal at 1.46 eV from the valence band's edge.", "In the search for starts this pair at -2 lay above its separated parts at every Fermi level, so there it isn't bound, and would last only while they can't move.", "In r²SCAN the relaxation energy of La_Zr–Sr_Hf(-1) is from a calculated point that the curves leave out, where the carrier has partly spread. The extended curve passes above it, at 1.23 eV, since the spreading lowers that point and the extension can overshoot, so the hole's barrier is rough."]}, "run_times": ["HSE06 relaxation and search for lower electronic states in our DFT code, 4 runs (144 atoms): 31 to 44 s each on one H100.", "HSE06 in our DFT code: both charges' relaxations, the points of both curves, and the searches for lower electronic states (144 atoms): 264 s on one H100.", "HSE06 relaxation of the perfect supercell, and band edges in the primitive cell, in our DFT code (144 atoms): 24 s on one H200.", "DD-r²SCAN in our DFT code: both charges' relaxations, the points of both curves, and the searches for lower electronic states (144 atoms): 420 s on one H100.", "DD-r²SCAN relaxation of the perfect supercell, and band edges in the primitive cell, in our DFT code (144 atoms): 24 s on one H200.", "HISS in our DFT code: both charges' relaxations, the points of both curves, and the searches for lower electronic states (144 atoms): 495 s on one H100.", "HISS relaxation of the perfect supercell, and band edges in the primitive cell, in our DFT code (144 atoms): 34 s on one H200.", "r²SCAN in our DFT code: both charges' relaxations, the points of both curves, and the searches for lower electronic states (144 atoms): 919 s on 32 vCPUs (Intel Xeon 6975P-C).", "r²SCAN relaxation of the perfect supercell, and band edges in the primitive cell, in our DFT code (144 atoms): 17 s on 32 vCPUs (AMD EPYC)."]}